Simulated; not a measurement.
{"material": "amorphous Ti₀.₈La₀.₂O₁.₉ on 4H-SiC", "family": "amorphous insulators on GaN and silicon carbide", "design": {"channel": "4H-SiC", "host": "Ti", "guest": "La", "share": 0.2, "nitrogen": 0}, "what": "one periodic stack of amorphous Ti₀.₈La₀.₂O₁.₉ and 4H-SiC(0001), with two interfaces", "formula": "La6Ti24C120H24O69Si120", "method": "Quenched from the melt with the learned potential PET-MAD, and partly relaxed in r²SCAN with the channel's inner planes held. The barriers use this stack's line-up, HSE06 edges for the channel, and dielectric-dependent PBE0 edges for the vibrating glass. The channel is two mirrored halves, whose backs are capped with hydrogen and face each other across a gap.", "check_against_measurements": {"summary": "Barriers for holes were compared with 18 photoemission values from three groups, mostly of simple oxides on GaN. A change of insulator within one group's values was 0.63 eV off, against 1.03 eV for predicting no change, but among the metal oxides alone it was hardly better than predicting no change. Barriers for electrons failed the same check (1.6 eV off, no better than no change), and oxynitrides, the interface's own dipole and the other properties are unchecked.", "properties": {"barrier for holes": {"bar": "missed, with an error in a change of 0.63 eV, where 0.5 was allowed and predicting no change gives 1.03", "least_change_taken_as_resolved": "0.65 eV"}}, "failed": {"barrier for electrons": "an error in a change of 1.63 eV, against a bar of 0.50 and 1.60 for predicting no change"}}, "known_limit": "Against 12 measured cases on GaN and SiC, ten of this method's conduction edges were within about 0.8 eV, as often high as low. MgO's was about 3 eV too low, and that of an oxide of Al and Ti 1.5 eV too high. So a change in the barrier for electrons between insulators was no better than predicting none.", "caveats": ["By our own rule, a cell is partly crystallised if its cations' strongest Bragg peak is over half a perfect crystal's. Glassy ones have 0.15 to 0.4 of it, and some lie between.", "The hybrid's gaps of these glasses can miss those of real films by about 2 eV either way. Silica's is 9.9 eV against a measured 8.9 (Afanas'ev and Stesmans, 2000), and MgO's barriers on GaN are 2.3 eV for holes and 0.1 for electrons, against a measured 1.2 and 2.8 (Supardan and colleagues, 2019)."], "quench_ps": 13.8, "partly_crystallised": false, "strongest_bragg_peak_of_the_cations": 0.299, "barriers_ev": {"electrons": -0.271, "holes": 1.967}, "r2scan_gap_at_one_k_point_ev": 1.846, "largest_force_left_ev_angstrom": 0.098, "structure_from_learned_potential": {"lattice_angstrom": [[9.228, 5.328, 0.0], [-9.228, 5.328, 0.0], [0.0, 0.0, 42.518]], "sites_fractional": [["Si", 0.0014, 0.5054, 0.6445], ["Si", 0.167, 0.8357, 0.6435], ["Si", 0.9992, 0.0024, 0.6462], ["Si", 0.1653, 0.3384, 0.6447], ["Si", 0.3315, 0.6685, 0.6431], ["Si", 0.3356, 0.1698, 0.6453], ["Si", 0.4995, 0.5052, 0.6449], ["Si", 0.6655, 0.8345, 0.6456], ["Si", 0.4975, 0.0016, 0.6429], ["Si", 0.6656, 0.3325, 0.6447], ["Si", 0.8367, 0.6711, 0.6447], ["Si", 0.8326, 0.1688, 0.6442], ["C", 0.1666, 0.6689, 0.6286], ["C", 0.332, 0.0028, 0.6289], ["C", 0.1675, 0.1708, 0.6314], ["C", 0.3326, 0.5025, 0.6294], ["C", 0.4995, 0.8345, 0.6298], ["C", 0.5009, 0.3379, 0.6304], ["C", 0.6684, 0.6696, 0.6304], ["C", 0.8316, 0.0009, 0.6303], ["C", 0.6655, 0.1671, 0.6291], ["C", 0.8328, 0.5013, 0.6306], ["C", 0.0011, 0.8368, 0.6296], ["C", 0.999, 0.3368, 0.6298], ["Si", 0.1665, 0.6668, 0.5848], ["Si", 0.3328, 0.0006, 0.585], ["Si", 0.1668, 0.1673, 0.5862], ["Si", 0.3331, 0.5001, 0.5852], ["Si", 0.5001, 0.8335, 0.5853], ["Si", 0.5001, 0.3343, 0.5858], ["Si", 0.6672, 0.6673, 0.5857], ["Si", 0.8328, 0.9997, 0.5858], ["Si", 0.6665, 0.1667, 0.5851], ["Si", 0.8331, 0.5001, 0.5857], ["Si", 0.0001, 0.8341, 0.5855], ["Si", 0.9998, 0.334, 0.5854], ["C", 0.1667, 0.5, 0.5706], ["C", 0.3333, 0.8333, 0.5706], ["C", 0.1667, 1.0, 0.5706], ["C", 0.3333, 0.3333, 0.5706], ["C", 0.5, 0.6667, 0.5706], ["C", 0.5, 0.1667, 0.5706], ["C", 0.6667, 0.5, 0.5706], ["C", 0.8333, 0.8333, 0.5706], ["C", 0.6667, 1.0, 0.5706], ["C", 0.8333, 0.3333, 0.5706], ["C", 0.0, 0.6667, 0.5706], ["C", 0.0, 0.1667, 0.5706], ["Si", 0.1667, 0.5, 0.5261], ["Si", 0.3333, 0.8333, 0.5261], ["Si", 0.1667, 1.0, 0.5261], ["Si", 0.3333, 0.3333, 0.5261], ["Si", 0.5, 0.6667, 0.5261], ["Si", 0.5, 0.1667, 0.5261], ["Si", 0.6667, 0.5, 0.5261], ["Si", 0.8333, 0.8333, 0.5261], ["Si", 0.6667, 1.0, 0.5261], ["Si", 0.8333, 0.3333, 0.5261], ["Si", 0.0, 0.6667, 0.5261], ["Si", 0.0, 0.1667, 0.5261], ["C", 0.1667, 0.6667, 0.5113], ["C", 0.3333, 0.0, 0.5113], ["C", 0.1667, 0.1667, 0.5113], ["C", 0.3333, 0.5, 0.5113], ["C", 0.5, 0.8333, 0.5113], ["C", 0.5, 0.3333, 0.5113], ["C", 0.6667, 0.6667, 0.5113], ["C", 0.8333, 0.0, 0.5113], ["C", 0.6667, 0.1667, 0.5113], ["C", 0.8333, 0.5, 0.5113], ["C", 0.0, 0.8333, 0.5113], ["C", 0.0, 0.3333, 0.5113], ["Si", 0.1667, 0.6667, 0.4669], ["Si", 0.3333, 0.0, 0.4669], ["Si", 0.1667, 0.1667, 0.4669], ["Si", 0.3333, 0.5, 0.4669], ["Si", 0.5, 0.8333, 0.4669], ["Si", 0.5, 0.3333, 0.4669], ["Si", 0.6667, 0.6667, 0.4669], ["Si", 0.8333, 0.0, 0.4669], ["Si", 0.6667, 0.1667, 0.4669], ["Si", 0.8333, 0.5, 0.4669], ["Si", 0.0, 0.8333, 0.4669], ["Si", 0.0, 0.3333, 0.4669], ["C", 1.0, 0.5, 0.4522], ["C", 0.1667, 0.8333, 0.4522], ["C", 0.0, 0.0, 0.4522], ["C", 0.1667, 0.3333, 0.4522], ["C", 0.3333, 0.6667, 0.4522], ["C", 0.3333, 0.1667, 0.4522], ["C", 0.5, 0.5, 0.4522], ["C", 0.6667, 0.8333, 0.4522], ["C", 0.5, 1.0, 0.4522], ["C", 0.6667, 0.3333, 0.4522], ["C", 0.8333, 0.6667, 0.4522], ["C", 0.8333, 0.1667, 0.4522], ["Si", 1.0, 0.5, 0.4077], ["Si", 0.1667, 0.8333, 0.4077], ["Si", 0.0, 0.0, 0.4077], ["Si", 0.1667, 0.3333, 0.4077], ["Si", 0.3333, 0.6667, 0.4077], ["Si", 0.3333, 0.1667, 0.4077], ["Si", 0.5, 0.5, 0.4077], ["Si", 0.6667, 0.8333, 0.4077], ["Si", 0.5, 1.0, 0.4077], ["Si", 0.6667, 0.3333, 0.4077], ["Si", 0.8333, 0.6667, 0.4077], ["Si", 0.8333, 0.1667, 0.4077], ["C", 0.1667, 0.6667, 0.3928], ["C", 0.3333, 0.0, 0.3928], ["C", 0.1667, 0.1667, 0.3928], ["C", 0.3333, 0.5, 0.3928], ["C", 0.5, 0.8333, 0.3928], ["C", 0.5, 0.3333, 0.3928], ["C", 0.6667, 0.6667, 0.3928], ["C", 0.8333, 0.0, 0.3928], ["C", 0.6667, 0.1667, 0.3928], ["C", 0.8333, 0.5, 0.3928], ["C", 0.0, 0.8333, 0.3928], ["C", 0.0, 0.3333, 0.3928], ["H", 0.1667, 0.6667, 0.3677], ["H", 0.3333, 0.0, 0.3677], ["H", 0.1667, 0.1667, 0.3677], ["H", 0.3333, 0.5, 0.3677], ["H", 0.5, 0.8333, 0.3677], ["H", 0.5, 0.3333, 0.3677], ["H", 0.6667, 0.6667, 0.3677], ["H", 0.8333, 0.0, 0.3677], ["H", 0.6667, 0.1667, 0.3677], ["H", 0.8333, 0.5, 0.3677], ["H", 0.0, 0.8333, 0.3677], ["H", 0.0, 0.3333, 0.3677], ["Si", 0.0011, 0.5033, 0.998], ["Si", 0.1652, 0.8328, 0.9992], ["Si", 0.0052, 0.0048, 0.9987], ["Si", 0.1706, 0.3369, 0.0004], ["Si", 0.3344, 0.6727, 0.0009], ["Si", 0.3372, 0.1697, 0.001], ["Si", 0.5053, 0.5036, 0.0012], ["Si", 0.6649, 0.8343, 1.0], ["Si", 0.5019, 0.0046, 0.9997], ["Si", 0.6689, 0.3355, 0.9996], ["Si", 0.8347, 0.6693, 0.9994], ["Si", 0.835, 0.1659, 0.9978], ["C", 0.1659, 0.6675, 0.0146], ["C", 0.3327, 0.0, 0.0143], ["C", 0.1701, 0.1705, 0.0147], ["C", 0.3372, 0.5045, 0.0146], ["C", 0.5002, 0.8377, 0.0148], ["C", 0.5034, 0.3363, 0.0152], ["C", 0.6694, 0.669, 0.015], ["C", 0.8357, 0.0011, 0.014], ["C", 0.6699, 0.1695, 0.0141], ["C", 0.8349, 0.5022, 0.014], ["C", 0.0008, 0.8357, 0.014], ["C", 0.0018, 0.3358, 0.013], ["Si", 0.1661, 0.6667, 0.0591], ["Si", 0.3329, 0.9995, 0.059], ["Si", 0.1668, 0.1671, 0.0592], ["Si", 0.334, 0.5007, 0.0593], ["Si", 0.5, 0.8345, 0.0592], ["Si", 0.5009, 0.3339, 0.0595], ["Si", 0.6675, 0.6671, 0.0593], ["Si", 0.8339, 0.0003, 0.0586], ["Si", 0.6675, 0.1671, 0.0588], ["Si", 0.8337, 0.5003, 0.0588], ["Si", 0.9999, 0.8337, 0.0588], ["Si", 1.0, 0.3337, 0.0584], ["C", 0.1667, 0.5, 0.0739], ["C", 0.3333, 0.8333, 0.0739], ["C", 0.1667, 1.0, 0.0739], ["C", 0.3333, 0.3333, 0.0739], ["C", 0.5, 0.6667, 0.0739], ["C", 0.5, 0.1667, 0.0739], ["C", 0.6667, 0.5, 0.0739], ["C", 0.8333, 0.8333, 0.0739], ["C", 0.6667, 1.0, 0.0739], ["C", 0.8333, 0.3333, 0.0739], ["C", 0.0, 0.6667, 0.0739], ["C", 0.0, 0.1667, 0.0739], ["Si", 0.1667, 0.5, 0.1184], ["Si", 0.3333, 0.8333, 0.1184], ["Si", 0.1667, 1.0, 0.1184], ["Si", 0.3333, 0.3333, 0.1184], ["Si", 0.5, 0.6667, 0.1184], ["Si", 0.5, 0.1667, 0.1184], ["Si", 0.6667, 0.5, 0.1184], ["Si", 0.8333, 0.8333, 0.1184], ["Si", 0.6667, 1.0, 0.1184], ["Si", 0.8333, 0.3333, 0.1184], ["Si", 0.0, 0.6667, 0.1184], ["Si", 0.0, 0.1667, 0.1184], ["C", 0.1667, 0.6667, 0.1333], ["C", 0.3333, 0.0, 0.1333], ["C", 0.1667, 0.1667, 0.1333], ["C", 0.3333, 0.5, 0.1333], ["C", 0.5, 0.8333, 0.1333], ["C", 0.5, 0.3333, 0.1333], ["C", 0.6667, 0.6667, 0.1333], ["C", 0.8333, 0.0, 0.1333], ["C", 0.6667, 0.1667, 0.1333], ["C", 0.8333, 0.5, 0.1333], ["C", 0.0, 0.8333, 0.1333], ["C", 0.0, 0.3333, 0.1333], ["Si", 0.1667, 0.6667, 0.1777], ["Si", 0.3333, 0.0, 0.1777], ["Si", 0.1667, 0.1667, 0.1777], ["Si", 0.3333, 0.5, 0.1777], ["Si", 0.5, 0.8333, 0.1777], ["Si", 0.5, 0.3333, 0.1777], ["Si", 0.6667, 0.6667, 0.1777], ["Si", 0.8333, 0.0, 0.1777], ["Si", 0.6667, 0.1667, 0.1777], ["Si", 0.8333, 0.5, 0.1777], ["Si", 0.0, 0.8333, 0.1777], ["Si", 0.0, 0.3333, 0.1777], ["C", 1.0, 0.5, 0.1923], ["C", 0.1667, 0.8333, 0.1923], ["C", 0.0, 0.0, 0.1923], ["C", 0.1667, 0.3333, 0.1923], ["C", 0.3333, 0.6667, 0.1923], ["C", 0.3333, 0.1667, 0.1923], ["C", 0.5, 0.5, 0.1923], ["C", 0.6667, 0.8333, 0.1923], ["C", 0.5, 1.0, 0.1923], ["C", 0.6667, 0.3333, 0.1923], ["C", 0.8333, 0.6667, 0.1923], ["C", 0.8333, 0.1667, 0.1923], ["Si", 1.0, 0.5, 0.2369], ["Si", 0.1667, 0.8333, 0.2369], ["Si", 0.0, 0.0, 0.2369], ["Si", 0.1667, 0.3333, 0.2369], ["Si", 0.3333, 0.6667, 0.2369], ["Si", 0.3333, 0.1667, 0.2369], ["Si", 0.5, 0.5, 0.2369], ["Si", 0.6667, 0.8333, 0.2369], ["Si", 0.5, 1.0, 0.2369], ["Si", 0.6667, 0.3333, 0.2369], ["Si", 0.8333, 0.6667, 0.2369], ["Si", 0.8333, 0.1667, 0.2369], ["C", 0.1667, 0.6667, 0.2517], ["C", 0.3333, 0.0, 0.2517], ["C", 0.1667, 0.1667, 0.2517], ["C", 0.3333, 0.5, 0.2517], ["C", 0.5, 0.8333, 0.2517], ["C", 0.5, 0.3333, 0.2517], ["C", 0.6667, 0.6667, 0.2517], ["C", 0.8333, 0.0, 0.2517], ["C", 0.6667, 0.1667, 0.2517], ["C", 0.8333, 0.5, 0.2517], ["C", 0.0, 0.8333, 0.2517], ["C", 0.0, 0.3333, 0.2517], ["H", 0.1667, 0.6667, 0.2769], ["H", 0.3333, 0.0, 0.2769], ["H", 0.1667, 0.1667, 0.2769], ["H", 0.3333, 0.5, 0.2769], ["H", 0.5, 0.8333, 0.2769], ["H", 0.5, 0.3333, 0.2769], ["H", 0.6667, 0.6667, 0.2769], ["H", 0.8333, 0.0, 0.2769], ["H", 0.6667, 0.1667, 0.2769], ["H", 0.8333, 0.5, 0.2769], ["H", 0.0, 0.8333, 0.2769], ["H", 0.0, 0.3333, 0.2769], ["O", 0.0161, 0.526, 0.6833], ["O", 0.5387, 0.333, 0.7359], ["O", 0.9177, 0.9666, 0.7891], ["Ti", 0.5632, 0.29, 0.8703], ["Ti", 0.5355, 0.9777, 0.7641], ["Ti", 0.1692, 0.5022, 0.7094], ["O", 0.3576, 0.4809, 0.8246], ["O", 0.7431, 0.0424, 0.8902], ["O", 0.6922, 0.6686, 0.9058], ["O", 0.4785, 0.4818, 0.7757], ["O", 0.3247, 0.5381, 0.7358], ["O", 0.0168, 0.415, 0.7372], ["O", 0.4314, 0.2515, 0.8329], ["O", 0.0381, 0.8359, 0.9039], ["O", 0.3551, 0.8951, 0.7899], ["O", 0.2171, 0.032, 0.7913], ["Ti", 0.0274, 0.5344, 0.7741], ["Ti", 0.3825, 0.0513, 0.8179], ["O", 0.9962, 0.512, 0.9592], ["O", 0.3294, 0.6667, 0.9619], ["O", 0.7452, 0.3553, 0.8529], ["Ti", 0.5266, 0.4637, 0.8197], ["O", 0.8315, 0.6643, 0.9602], ["Ti", 0.6545, 0.4963, 0.7566], ["O", 0.126, 0.6602, 0.9], ["La", 0.877, 0.3165, 0.9181], ["Ti", 0.5128, 0.6647, 0.712], ["O", 0.0946, 0.1669, 0.8387], ["Ti", 0.8373, 0.2374, 0.7225], ["O", 0.856, 0.5531, 0.7413], ["Ti", 0.2956, 0.4619, 0.7802], ["O", 0.3596, 0.1734, 0.6833], ["O", 0.6745, 0.4451, 0.7958], ["O", 0.193, 0.3519, 0.961], ["Ti", 0.3393, 0.852, 0.7085], ["Ti", 0.5057, 0.1886, 0.7097], ["O", 0.1694, 0.2742, 0.7753], ["O", 0.3964, 0.838, 0.8876], ["Ti", 0.7351, 0.2511, 0.8174], ["O", 0.652, 0.667, 0.7363], ["O", 0.8883, 0.1336, 0.742], ["La", 0.2109, 0.1811, 0.9207], ["O", 0.6586, 0.3109, 0.6829], ["O", 0.8316, 0.5279, 0.9099], ["Ti", 0.1765, 0.8621, 0.7671], ["La", 0.8407, 0.6817, 0.86], ["O", 0.3263, 0.67, 0.6827], ["O", 0.8579, 0.6791, 0.6832], ["Ti", 0.9384, 0.1495, 0.8617], ["O", 0.4932, 0.5264, 0.683], ["O", 0.009, 0.347, 0.8672], ["O", 0.6596, 0.3352, 0.9605], ["O", 0.7877, 0.1202, 0.8304], ["Ti", 0.5722, 0.9652, 0.869], ["O", 0.1673, 0.6971, 0.7348], ["O", 0.5619, 0.8374, 0.8407], ["O", 0.0514, 0.7098, 0.7905], ["O", 0.1718, 0.8237, 0.6819], ["O", 0.6497, 0.9239, 0.7802], ["O", 0.3389, 0.0584, 0.9064], ["O", 0.162, 0.3661, 0.683], ["O", 0.6512, 0.8203, 0.6843], ["Ti", 0.6722, 0.5238, 0.9292], ["Ti", 0.0927, 0.1082, 0.7993], ["O", 0.6263, 0.1972, 0.9039], ["O", 0.0233, 0.0186, 0.9605], ["O", 0.5109, 0.3467, 0.9108], ["La", 0.239, 0.562, 0.8593], ["O", 0.5067, 0.5084, 0.9613], ["O", 0.0399, 0.8465, 0.7367], ["O", 0.186, 0.5493, 0.7939], ["La", 0.8178, 0.9168, 0.9256], ["Ti", 0.7317, 0.8725, 0.8179], ["O", 0.6415, 0.1409, 0.7341], ["O", 0.6058, 0.4836, 0.8592], ["O", 0.5654, 0.1402, 0.7931], ["O", 0.4802, 0.997, 0.6813], ["O", 0.3102, 0.4846, 0.9044], ["Ti", 0.0165, 0.6831, 0.9315], ["O", 0.2346, 0.9101, 0.8477], ["O", 0.8879, 0.3785, 0.7935], ["O", 0.8512, 0.9118, 0.8529], ["Ti", 0.5027, 0.1646, 0.9363], ["O", 0.3521, 0.1775, 0.9627], ["O", 0.6497, 0.824, 0.9626], ["Ti", 0.9863, 0.6783, 0.7121], ["O", 0.8359, 0.177, 0.6823], ["O", 0.476, 0.8265, 0.7308], ["La", 0.8588, 0.9172, 0.7277], ["O", 0.3552, 0.993, 0.7347], ["O", 0.5215, 0.0939, 0.8507], ["Ti", 0.3472, 0.523, 0.9444], ["O", 0.0013, 0.1419, 0.902], ["O", 0.8376, 0.1631, 0.9597], ["O", 0.5034, 0.0251, 0.9611], ["O", 0.9916, 0.9995, 0.6835], ["Ti", 0.2399, 0.8755, 0.8885], ["O", 0.6853, 0.6857, 0.8165], ["O", 0.1484, 0.8127, 0.9607]]}, "structure_after_r2scan": {"lattice_angstrom": [[9.228, 5.328, 0.0], [-9.228, 5.328, 0.0], [0.0, 0.0, 42.518]], "sites_fractional": [["Si", 0.0003, 0.5015, 0.6444], ["Si", 0.1659, 0.8318, 0.6436], ["Si", 0.9985, 0.9992, 0.6461], ["Si", 0.1645, 0.3345, 0.6444], ["Si", 0.3303, 0.6643, 0.6431], ["Si", 0.3341, 0.166, 0.6454], ["Si", 0.4982, 0.5008, 0.6448], ["Si", 0.6644, 0.8304, 0.6459], ["Si", 0.4963, 0.9978, 0.6431], ["Si", 0.6638, 0.3287, 0.6449], ["Si", 0.8356, 0.6677, 0.6449], ["Si", 0.8317, 0.1654, 0.6446], ["C", 0.1657, 0.6656, 0.6288], ["C", 0.3311, 0.9994, 0.6292], ["C", 0.1667, 0.1674, 0.6315], ["C", 0.3319, 0.4991, 0.6294], ["C", 0.4988, 0.8313, 0.6301], ["C", 0.4995, 0.3342, 0.6305], ["C", 0.6675, 0.6662, 0.6306], ["C", 0.8307, 0.9979, 0.6307], ["C", 0.6647, 0.1639, 0.6295], ["C", 0.8314, 0.498, 0.6309], ["C", 0.0002, 0.8336, 0.6299], ["C", 0.9978, 0.3333, 0.6299], ["Si", 0.1664, 0.6663, 0.5849], ["Si", 0.3325, 0.9999, 0.5851], ["Si", 0.1668, 0.1667, 0.5861], ["Si", 0.3329, 0.4996, 0.5851], ["Si", 0.5001, 0.833, 0.5854], ["Si", 0.4999, 0.3336, 0.5858], ["Si", 0.6672, 0.6667, 0.5858], ["Si", 0.8325, 0.9991, 0.586], ["Si", 0.6663, 0.166, 0.5853], ["Si", 0.8328, 0.4995, 0.5857], ["Si", 0.0, 0.8335, 0.5856], ["Si", 0.9995, 0.3333, 0.5854], ["C", 0.1667, 0.5, 0.5706], ["C", 0.3333, 0.8333, 0.5706], ["C", 0.1667, 1.0, 0.5706], ["C", 0.3333, 0.3333, 0.5706], ["C", 0.5, 0.6667, 0.5706], ["C", 0.5, 0.1667, 0.5706], ["C", 0.6667, 0.5, 0.5706], ["C", 0.8333, 0.8333, 0.5706], ["C", 0.6667, 1.0, 0.5706], ["C", 0.8333, 0.3333, 0.5706], ["C", 0.0, 0.6667, 0.5706], ["C", 0.0, 0.1667, 0.5706], ["Si", 0.1667, 0.5, 0.5261], ["Si", 0.3333, 0.8333, 0.5261], ["Si", 0.1667, 1.0, 0.5261], ["Si", 0.3333, 0.3333, 0.5261], ["Si", 0.5, 0.6667, 0.5261], ["Si", 0.5, 0.1667, 0.5261], ["Si", 0.6667, 0.5, 0.5261], ["Si", 0.8333, 0.8333, 0.5261], ["Si", 0.6667, 1.0, 0.5261], ["Si", 0.8333, 0.3333, 0.5261], ["Si", 0.0, 0.6667, 0.5261], ["Si", 0.0, 0.1667, 0.5261], ["C", 0.1667, 0.6667, 0.5113], ["C", 0.3333, 0.0, 0.5113], ["C", 0.1667, 0.1667, 0.5113], ["C", 0.3333, 0.5, 0.5113], ["C", 0.5, 0.8333, 0.5113], ["C", 0.5, 0.3333, 0.5113], ["C", 0.6667, 0.6667, 0.5113], ["C", 0.8333, 0.0, 0.5113], ["C", 0.6667, 0.1667, 0.5113], ["C", 0.8333, 0.5, 0.5113], ["C", 0.0, 0.8333, 0.5113], ["C", 0.0, 0.3333, 0.5113], ["Si", 0.1667, 0.6667, 0.4669], ["Si", 0.3333, 0.0, 0.4669], ["Si", 0.1667, 0.1667, 0.4669], ["Si", 0.3333, 0.5, 0.4669], ["Si", 0.5, 0.8333, 0.4669], ["Si", 0.5, 0.3333, 0.4669], ["Si", 0.6667, 0.6667, 0.4669], ["Si", 0.8333, 0.0, 0.4669], ["Si", 0.6667, 0.1667, 0.4669], ["Si", 0.8333, 0.5, 0.4669], ["Si", 0.0, 0.8333, 0.4669], ["Si", 0.0, 0.3333, 0.4669], ["C", 1.0, 0.5, 0.4522], ["C", 0.1667, 0.8333, 0.4522], ["C", 0.0, 0.0, 0.4522], ["C", 0.1667, 0.3333, 0.4522], ["C", 0.3333, 0.6667, 0.4522], ["C", 0.3333, 0.1667, 0.4522], ["C", 0.5, 0.5, 0.4522], ["C", 0.6667, 0.8333, 0.4522], ["C", 0.5, 1.0, 0.4522], ["C", 0.6667, 0.3333, 0.4522], ["C", 0.8333, 0.6667, 0.4522], ["C", 0.8333, 0.1667, 0.4522], ["Si", 1.0, 0.5, 0.4077], ["Si", 0.1667, 0.8333, 0.4077], ["Si", 0.0, 0.0, 0.4077], ["Si", 0.1667, 0.3333, 0.4077], ["Si", 0.3333, 0.6667, 0.4077], ["Si", 0.3333, 0.1667, 0.4077], ["Si", 0.5, 0.5, 0.4077], ["Si", 0.6667, 0.8333, 0.4077], ["Si", 0.5, 1.0, 0.4077], ["Si", 0.6667, 0.3333, 0.4077], ["Si", 0.8333, 0.6667, 0.4077], ["Si", 0.8333, 0.1667, 0.4077], ["C", 0.1667, 0.6667, 0.3928], ["C", 0.3333, 0.0, 0.3928], ["C", 0.1667, 0.1667, 0.3928], ["C", 0.3333, 0.5, 0.3928], ["C", 0.5, 0.8333, 0.3928], ["C", 0.5, 0.3333, 0.3928], ["C", 0.6667, 0.6667, 0.3928], ["C", 0.8333, 0.0, 0.3928], ["C", 0.6667, 0.1667, 0.3928], ["C", 0.8333, 0.5, 0.3928], ["C", 0.0, 0.8333, 0.3928], ["C", 0.0, 0.3333, 0.3928], ["H", 0.1667, 0.6667, 0.3677], ["H", 0.3333, 0.0, 0.3677], ["H", 0.1667, 0.1667, 0.3677], ["H", 0.3333, 0.5, 0.3677], ["H", 0.5, 0.8333, 0.3677], ["H", 0.5, 0.3333, 0.3677], ["H", 0.6667, 0.6667, 0.3677], ["H", 0.8333, 0.0, 0.3677], ["H", 0.6667, 0.1667, 0.3677], ["H", 0.8333, 0.5, 0.3677], ["H", 0.0, 0.8333, 0.3677], ["H", 0.0, 0.3333, 0.3677], ["Si", 0.9994, 0.4998, 0.9984], ["Si", 0.1631, 0.8296, 0.9991], ["Si", 0.0041, 0.0028, 0.9989], ["Si", 0.1701, 0.3355, 0.0006], ["Si", 0.3336, 0.6708, 0.0011], ["Si", 0.3356, 0.1672, 0.0014], ["Si", 0.5041, 0.5013, 0.0015], ["Si", 0.6651, 0.8329, 0.9999], ["Si", 0.5003, 0.0018, 0.0003], ["Si", 0.6669, 0.3323, 0.9998], ["Si", 0.8332, 0.6664, 0.9995], ["Si", 0.8341, 0.1642, 0.9983], ["C", 0.165, 0.6653, 0.0146], ["C", 0.3308, 0.9973, 0.0145], ["C", 0.1692, 0.1689, 0.0147], ["C", 0.3365, 0.5029, 0.0148], ["C", 0.4999, 0.8356, 0.0149], ["C", 0.5021, 0.3342, 0.0153], ["C", 0.6684, 0.6672, 0.015], ["C", 0.8349, 0.9996, 0.0141], ["C", 0.6687, 0.1672, 0.0144], ["C", 0.8336, 0.4996, 0.014], ["C", 0.9995, 0.8335, 0.014], ["C", 0.0013, 0.3338, 0.0133], ["Si", 0.1659, 0.6663, 0.059], ["Si", 0.3323, 0.9988, 0.059], ["Si", 0.1666, 0.1668, 0.0592], ["Si", 0.3339, 0.5006, 0.0594], ["Si", 0.5, 0.8341, 0.0592], ["Si", 0.5007, 0.3336, 0.0595], ["Si", 0.6674, 0.6668, 0.0592], ["Si", 0.8337, 0.9999, 0.0586], ["Si", 0.6673, 0.1667, 0.0588], ["Si", 0.8333, 0.4997, 0.0588], ["Si", 0.9995, 0.8332, 0.0587], ["Si", 0.9999, 0.3334, 0.0585], ["C", 0.1667, 0.5, 0.0739], ["C", 0.3333, 0.8333, 0.0739], ["C", 0.1667, 1.0, 0.0739], ["C", 0.3333, 0.3333, 0.0739], ["C", 0.5, 0.6667, 0.0739], ["C", 0.5, 0.1667, 0.0739], ["C", 0.6667, 0.5, 0.0739], ["C", 0.8333, 0.8333, 0.0739], ["C", 0.6667, 1.0, 0.0739], ["C", 0.8333, 0.3333, 0.0739], ["C", 0.0, 0.6667, 0.0739], ["C", 0.0, 0.1667, 0.0739], ["Si", 0.1667, 0.5, 0.1184], ["Si", 0.3333, 0.8333, 0.1184], ["Si", 0.1667, 1.0, 0.1184], ["Si", 0.3333, 0.3333, 0.1184], ["Si", 0.5, 0.6667, 0.1184], ["Si", 0.5, 0.1667, 0.1184], ["Si", 0.6667, 0.5, 0.1184], ["Si", 0.8333, 0.8333, 0.1184], ["Si", 0.6667, 1.0, 0.1184], ["Si", 0.8333, 0.3333, 0.1184], ["Si", 0.0, 0.6667, 0.1184], ["Si", 0.0, 0.1667, 0.1184], ["C", 0.1667, 0.6667, 0.1333], ["C", 0.3333, 0.0, 0.1333], ["C", 0.1667, 0.1667, 0.1333], ["C", 0.3333, 0.5, 0.1333], ["C", 0.5, 0.8333, 0.1333], ["C", 0.5, 0.3333, 0.1333], ["C", 0.6667, 0.6667, 0.1333], ["C", 0.8333, 0.0, 0.1333], ["C", 0.6667, 0.1667, 0.1333], ["C", 0.8333, 0.5, 0.1333], ["C", 0.0, 0.8333, 0.1333], ["C", 0.0, 0.3333, 0.1333], ["Si", 0.1667, 0.6667, 0.1777], ["Si", 0.3333, 0.0, 0.1777], ["Si", 0.1667, 0.1667, 0.1777], ["Si", 0.3333, 0.5, 0.1777], ["Si", 0.5, 0.8333, 0.1777], ["Si", 0.5, 0.3333, 0.1777], ["Si", 0.6667, 0.6667, 0.1777], ["Si", 0.8333, 0.0, 0.1777], ["Si", 0.6667, 0.1667, 0.1777], ["Si", 0.8333, 0.5, 0.1777], ["Si", 0.0, 0.8333, 0.1777], ["Si", 0.0, 0.3333, 0.1777], ["C", 1.0, 0.5, 0.1923], ["C", 0.1667, 0.8333, 0.1923], ["C", 0.0, 0.0, 0.1923], ["C", 0.1667, 0.3333, 0.1923], ["C", 0.3333, 0.6667, 0.1923], ["C", 0.3333, 0.1667, 0.1923], ["C", 0.5, 0.5, 0.1923], ["C", 0.6667, 0.8333, 0.1923], ["C", 0.5, 1.0, 0.1923], ["C", 0.6667, 0.3333, 0.1923], ["C", 0.8333, 0.6667, 0.1923], ["C", 0.8333, 0.1667, 0.1923], ["Si", 1.0, 0.5, 0.2369], ["Si", 0.1667, 0.8333, 0.2369], ["Si", 0.0, 0.0, 0.2369], ["Si", 0.1667, 0.3333, 0.2369], ["Si", 0.3333, 0.6667, 0.2369], ["Si", 0.3333, 0.1667, 0.2369], ["Si", 0.5, 0.5, 0.2369], ["Si", 0.6667, 0.8333, 0.2369], ["Si", 0.5, 1.0, 0.2369], ["Si", 0.6667, 0.3333, 0.2369], ["Si", 0.8333, 0.6667, 0.2369], ["Si", 0.8333, 0.1667, 0.2369], ["C", 0.1667, 0.6667, 0.2517], ["C", 0.3333, 0.0, 0.2517], ["C", 0.1667, 0.1667, 0.2517], ["C", 0.3333, 0.5, 0.2517], ["C", 0.5, 0.8333, 0.2517], ["C", 0.5, 0.3333, 0.2517], ["C", 0.6667, 0.6667, 0.2517], ["C", 0.8333, 0.0, 0.2517], ["C", 0.6667, 0.1667, 0.2517], ["C", 0.8333, 0.5, 0.2517], ["C", 0.0, 0.8333, 0.2517], ["C", 0.0, 0.3333, 0.2517], ["H", 0.1667, 0.6667, 0.2769], ["H", 0.3333, 0.0, 0.2769], ["H", 0.1667, 0.1667, 0.2769], ["H", 0.3333, 0.5, 0.2769], ["H", 0.5, 0.8333, 0.2769], ["H", 0.5, 0.3333, 0.2769], ["H", 0.6667, 0.6667, 0.2769], ["H", 0.8333, 0.0, 0.2769], ["H", 0.6667, 0.1667, 0.2769], ["H", 0.8333, 0.5, 0.2769], ["H", 0.0, 0.8333, 0.2769], ["H", 0.0, 0.3333, 0.2769], ["O", 0.0143, 0.5195, 0.6834], ["O", 0.5329, 0.3116, 0.7381], ["O", 0.9084, 0.945, 0.7911], ["Ti", 0.5601, 0.2774, 0.8696], ["Ti", 0.5278, 0.9625, 0.7641], ["Ti", 0.1666, 0.492, 0.7093], ["O", 0.3502, 0.4671, 0.8245], ["O", 0.7454, 0.0376, 0.8913], ["O", 0.6832, 0.6553, 0.9063], ["O", 0.4699, 0.4629, 0.7757], ["O", 0.3197, 0.5234, 0.7359], ["O", 0.0115, 0.3967, 0.7369], ["O", 0.4294, 0.2373, 0.833], ["O", 0.0271, 0.8209, 0.9037], ["O", 0.3507, 0.8789, 0.7904], ["O", 0.2088, 0.0105, 0.7924], ["Ti", 0.0141, 0.5122, 0.7735], ["Ti", 0.38, 0.0382, 0.8183], ["O", 0.993, 0.5044, 0.9594], ["O", 0.3297, 0.6651, 0.9621], ["O", 0.7442, 0.339, 0.8527], ["Ti", 0.5254, 0.4603, 0.8194], ["O", 0.8287, 0.6577, 0.9602], ["Ti", 0.6475, 0.4816, 0.7564], ["O", 0.1201, 0.6483, 0.9003], ["La", 0.8703, 0.3024, 0.9176], ["Ti", 0.5075, 0.6531, 0.7117], ["O", 0.0938, 0.1445, 0.8396], ["Ti", 0.8328, 0.2183, 0.7239], ["O", 0.8524, 0.5365, 0.741], ["Ti", 0.2862, 0.442, 0.7803], ["O", 0.3554, 0.1658, 0.6836], ["O", 0.6768, 0.4478, 0.7961], ["O", 0.195, 0.3522, 0.9613], ["Ti", 0.3343, 0.8411, 0.7083], ["Ti", 0.5016, 0.1771, 0.7089], ["O", 0.1608, 0.2543, 0.7761], ["O", 0.3926, 0.8353, 0.8929], ["Ti", 0.7291, 0.2275, 0.8183], ["O", 0.6444, 0.6528, 0.7368], ["O", 0.8797, 0.1099, 0.743], ["La", 0.2134, 0.1845, 0.9213], ["O", 0.6524, 0.3051, 0.6832], ["O", 0.826, 0.515, 0.9103], ["Ti", 0.1708, 0.8423, 0.768], ["La", 0.8352, 0.6732, 0.8607], ["O", 0.3249, 0.6621, 0.6828], ["O", 0.8554, 0.6731, 0.6838], ["Ti", 0.9394, 0.1341, 0.8618], ["O", 0.4905, 0.5166, 0.6831], ["O", 0.011, 0.3348, 0.8665], ["O", 0.6544, 0.3279, 0.9607], ["O", 0.7923, 0.1039, 0.8298], ["Ti", 0.5652, 0.9577, 0.8737], ["O", 0.1633, 0.6805, 0.7345], ["O", 0.5577, 0.8312, 0.8451], ["O", 0.045, 0.6893, 0.7911], ["O", 0.1702, 0.8171, 0.6822], ["O", 0.6375, 0.9071, 0.7827], ["O", 0.3291, 0.0498, 0.9075], ["O", 0.1614, 0.3584, 0.6829], ["O", 0.6497, 0.8121, 0.6848], ["Ti", 0.6671, 0.5114, 0.9297], ["Ti", 0.0847, 0.0868, 0.7998], ["O", 0.6156, 0.1779, 0.9039], ["O", 0.0217, 0.0154, 0.9608], ["O", 0.5094, 0.3366, 0.9107], ["La", 0.2315, 0.5488, 0.8592], ["O", 0.5046, 0.5036, 0.9615], ["O", 0.0355, 0.8282, 0.7374], ["O", 0.1719, 0.5246, 0.7936], ["La", 0.8222, 0.9043, 0.9256], ["Ti", 0.72, 0.8641, 0.82], ["O", 0.637, 0.1258, 0.7346], ["O", 0.6048, 0.4687, 0.859], ["O", 0.5608, 0.1257, 0.7934], ["O", 0.4781, 0.9905, 0.6819], ["O", 0.3072, 0.4751, 0.9047], ["Ti", 0.0105, 0.669, 0.9325], ["O", 0.2387, 0.899, 0.8488], ["O", 0.872, 0.3548, 0.7919], ["O", 0.8454, 0.8995, 0.8548], ["Ti", 0.496, 0.1549, 0.9369], ["O", 0.3506, 0.1739, 0.9631], ["O", 0.6532, 0.8224, 0.9624], ["Ti", 0.9823, 0.6617, 0.7117], ["O", 0.834, 0.1726, 0.6828], ["O", 0.4716, 0.8139, 0.7312], ["La", 0.8582, 0.8987, 0.7262], ["O", 0.3513, 0.979, 0.7355], ["O", 0.5248, 0.0823, 0.8503], ["Ti", 0.349, 0.5236, 0.9443], ["O", 0.0014, 0.134, 0.9024], ["O", 0.8371, 0.1628, 0.9602], ["O", 0.4988, 0.0185, 0.9618], ["O", 0.9925, 0.9952, 0.6836], ["Ti", 0.2314, 0.8648, 0.8901], ["O", 0.6672, 0.6737, 0.8191], ["O", 0.1428, 0.8051, 0.9607]]}, "definitions": "The barrier for holes is the channel's valence edge less the insulator's, and that for electrons is the insulator's conduction edge less the channel's. By our own rule, the glass's valence edge passes over one filled level for every 20 anions, which in oxides usually puts it 0.2 to 0.7 eV under the highest, and with nitrogen can put it further. Its conduction edge passes over up to as many empty levels that are spread over fewer than ten atoms.", "run_times": ["r²SCAN and HSE06 on the channel's crystal (8 atoms): 8 s on 16 vCPUs (Intel Xeon).", "melt, quench and vibrations of the glass with PET-MAD, 6 runs (116 atoms): 938 to 2,749 s each on 4 vCPUs (AMD EPYC, Intel Xeon).", "r²SCAN relaxation of the glass in the DFT code, 6 runs (116 atoms): 180 to 1,814 s each on 16 vCPUs (AMD EPYC, Intel Xeon).", "levels of the glass in the DFT code, once with HSE06 and twice with dielectric-dependent PBE0, 6 runs (116 atoms): 400 to 1,444 s each on 16 vCPUs (AMD EPYC, Intel Xeon).", "melt and quench of the insulator on the channel with PET-MAD, 10 runs (267 atoms): 861 to 1,700 s each on 16 vCPUs (AMD EPYC, Intel Xeon).", "r²SCAN relaxation of the stack in the DFT code, 10 runs (363 atoms): 180 to 824 s each on 16 vCPUs (AMD EPYC, Intel Xeon)."]}